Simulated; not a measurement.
{"formula": "Eu2SiS4", "space_group": "P2_1/m", "property": "lattice thermal conductivity", "of": {"temperature_K": 300}, "method": {"name": "harmonic phonons by finite displacements in r²SCAN", "program": "Our DFT code for the forces and phonopy 4.13 for the interpolation, with our own scripts for the force constants and sums", "known_error": "In our tests of r²SCAN, 11 of 136 crystals with a measured structure had an imaginary mode, and in 7 crystals whose lowest mode was at 20i to 73i cm⁻¹, VASP's lay within 9 cm⁻¹ of it."}, "notes": ["The remaining notes are on the crystal's structure and ground state.", "r²SCAN can make the volume of a compound of divalent Eu 5% too small.", "r²SCAN puts europium's filled 4f states too high, so the real gap may be much wider than r²SCAN's.", "r²SCAN can choose the wrong magnetic order, or give one to a crystal that really has none."], "caution": "Some of these results are doubtful; see the notes after them.", "structure": {"cell": {"a": 6.547, "b": 6.584, "c": 8.09, "beta": 108.09}, "sites": [["Eu", "2e", 0.2175, 0.25, 0.0503], ["Eu", "2e", 0.2713, 0.25, 0.5693], ["Si", "2e", 0.7762, 0.25, 0.2012], ["S", "2e", 0.5821, 0.25, 0.3685], ["S", "2e", 0.6067, 0.25, 0.9317], ["S", "4f", 0.009, -0.0003, 0.7391]], "relaxed_in": "r²SCAN", "starting_structure": "a measured one from the Crystallography Open Database"}, "values": {"conductivity_W_per_m_K": null}, "ground_state": {"method": "r²SCAN", "program": "our DFT code", "energy_above_hull_meV_per_atom": 0, "magnetic_order": "ferromagnetic"}, "notes_on_the_results": {"notes": ["No conductivity was calculated, since the Boltzmann equation needs every phonon to be real.", "There are imaginary modes at 4 of the 8 wavevectors that were calculated. The lowest calculated mode is 41i cm⁻¹ at Γ. It has 74% of its kinetic energy on S and 22% on Eu, and moves the atoms mostly along b. S moves furthest. So the crystal would distort at 0 K, unless zero-point motion prevents it. Heat can make such a structure stable, which harmonic phonons can't show."]}, "run_times": {"this_property": ["Our DFT code, r²SCAN single point, 110 runs (spin-polarised): from 31 s (14 atoms, 192 k-points) to 3.3 min (28 atoms, 96 k-points) on 16 vCPUs, summing to 3.5 h.", "Our DFT code, PBEsol+U single point (14 atoms, 30 k-points, spin-polarised): 15 s on 4 vCPUs (AMD EPYC).", "Our DFT code, PBEsol+U single point (14 atoms, 120 k-points, spin-polarised): 14 s on 16 vCPUs (AMD EPYC).", "Our DFT code, PBEsol+U relaxation (14 atoms, 30 k-points, spin-polarised, 6 steps): 13 s on 16 vCPUs (AMD EPYC).", "Our DFT code, PBEsol+U single point with band energies, 2 runs (14 atoms, 120 k-points, spin-polarised): 17 s (bands at 21 k-points) and 26 s (bands at 76 k-points) on 16 vCPUs (AMD EPYC).", "Our DFT code, PBEsol+U DFPT permittivity and Born charges with their ground state (14 atoms, 48 k-points, further k-points of its own for the field's response, spin-polarised): 2.1 min on 16 vCPUs (AMD EPYC).", "phonopy, phonon spectrum and thermal properties from given force constants (14 atoms): 3 s on 4 vCPUs (AMD EPYC).", "phonopy, phonon density of states from given force constants (14 atoms): 2 s on 4 vCPUs (AMD EPYC).", "Together these used 57 vCPU-hours."]}}